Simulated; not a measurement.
{"material": "rutile TiO₂ with 2 Y for Ti and 1 Mo for Ti in 16 formula units, in the lowest arrangement found, stress-free", "wanted": "its permittivity, soft modes and gap, as a capacitor's dielectric", "series": ["rutile TiO₂ with 2 Y for Ti in 16 formula units, made neutral, in the lowest arrangement found, stress-free: what makes it neutral changes", "rutile TiO₂ with n times 2 Y for Ti and 1 Mo for Ti, in the lowest arrangement found, stress-free: the share changes", "rutile TiO₂ with 2 M for Ti and 1 Mo for Ti in 16 formula units, in the lowest arrangement found, stress-free: M changes", "rutile TiO₂ with 2 Y for Ti and 1 M for Ti in 16 formula units, in the lowest arrangement found, stress-free: M changes"], "method": "Plane-wave PAW DFT in VASP 6.6.1 (a patched build, r10 and r13), at 0 K and without spin, in a neutral periodic cell, Ti₁₃Y₂MoO₃₂. It has a cutoff of 600 eV, mostly the GW potentials, a correction for Pulay stress, and 8 k-points, moved a quarter of a step off Γ. The learned potential PET-MAD relaxed all 27 distinct arrangements of the added and missing atoms. It then searched for distortions from 201 shaken starts, and PBEsol relaxed its lowest 6 minima and went on from the lowest. The arrangements had two searches, of which the second and longer favoured symmetric ones, and replaced the first only if PBEsol put it 3 meV per formula unit lower. As the cell repeats, its added Y and Mo atoms form endless rows of sites under 4.7 Å apart. Each functional relaxed the atoms and the lattice itself, and went on downhill wherever a vibration at Γ was unstable, alone or with a strain, whose stiffness was taken from the learned potential. So only distortions with this cell's period were tried. Force constants are by central differences: along all 141 directions in PBEsol, and along the soft and polar ones (22 in r²SCAN+rVV10 and 28 in the LDA) in the others, with PBEsol's between the rest. Optical permittivities and Born charges are by perturbation theory, which VASP doesn't have for meta-GGAs. So each permittivity that is labelled r²SCAN+rVV10 has that functional's structure and forces, but PBEsol's optical part and Born charges on that structure. For fields of 1 MV/cm, the atoms are relaxed at fixed strain under the field's forces on their zero-field Born charges, with the symmetry that the field leaves. Gaps are on a finer mesh through Γ. A hybrid's is for the r²SCAN+rVV10 structure, as PBEsol's gap there plus the hybrid's change from it on a coarse mesh. The dielectric-dependent hybrid is PBE0 with its share of exact exchange set to 1 over PBEsol's mean optical permittivity there.", "definitions": "Permittivities are relative and at fixed strain, for one domain with classical ions at 0 K, and have no part from moving walls, hopping defects or carriers. a, b and c are the conventional axes of the ideal rutile structure, as this cell deforms them. Where it shears them, values along a, b and c are along the three perpendicular directions that lie nearest to them. A mean is a third of the trace. A numerical range is for every force constant being 0.1 eV/Å² stiffer or softer, and a permittivity is given as over a value where a direction that carries a dipole is too flat to resolve. The permittivity between two fields is the change in electric displacement over the change in field, each applied to the relaxed cell. An axis's soft mode is the lowest transverse vibration that gives at least a tenth of the ions' permittivity along it, or else the one that gives most. Where several give about a tenth, a slight change in the forces can change which that is. A negative frequency is an imaginary one. A polar distortion is one that allows a polarisation which the ions on their ideal sites wouldn't, and may be only a dopant's off-centring. Shifts are from the nearest ideal sites, less the anions' mean shift. Their polarisation has no part from the electrons, and includes that of the atoms that move around a dopant or vacancy, which isn't ferroelectricity. Space groups hold within 0.012 Å, and coordinations are Hoppe's effective ones. A cell's framework is the bonds of the cations on Ti's sites, up to 1.3 times each one's mean length. The cell counts as its phase while it keeps most of the ideal framework's bonds, gains few others, and keeps roughly its shape, so it may be tilted, distorted, or rebuilt around a dopant.", "known_errors": ["Against measurements, where the first method is judged by marks that were set beforehand. In these checks alone, a cell with any polar distortion counts as having a 1/ε of 0, since none of the measured crystals is ferroelectric.", "1/ε of rutile, anatase, SnO₂ and GeO₂ at room temperature, in r²SCAN+rVV10, PBEsol and the LDA: 7 values are off by a mean 27%, 31% and 21%, or with signs −23%, −31% and −19% (mark 20%). That misses.", "1/ε of rutile, titanates and BaZrO₃ under 50 K, in r²SCAN+rVV10, PBEsol and the LDA: 6 values are off by a mean 32%, 49% and 31%, or with signs −27%, −49% and −2.7% (mark 20%). That misses.", "1/ε between undoped oxides or their axes, in r²SCAN+rVV10, PBEsol and the LDA: 20 changes are off by 23%, 24% and 26% of their mean size (mark 50%); the sign is right in 20, 20 and 20 of 20 (mark 80%). That passes. Scored again afterwards, with each polar cell's own permittivity: 20 changes are off by 24%, 26% and 26% of their mean size; the sign is right in 20, 19 and 20 of 20.", "1/ε with doping or alloying, in rutile, perovskites and MgO, where Al in rutile has only a sign, in r²SCAN+rVV10, PBEsol and the LDA: 7 changes are off by 132%, 122% and 136% of their mean size (mark 50%); the sign is right in 8, 5 and 7 of 10 (mark 80%). That misses. Scored again afterwards, with each polar cell's own permittivity: 7 changes are off by 62%, 72% and 63% of their mean size; the sign is right in 8, 6 and 7 of 10.", "SrTiO₃'s permittivity between ±1 MV/cm at room temperature, from a fit that is probably extrapolated, and which of two directions in rutile a field lowers more, in r²SCAN+rVV10, PBEsol and the LDA: 1 value is off by 39%, 54% and 17%, or with signs 39%, 54% and 17% (mark 30%); the sign is right in 1, 1 and 1 of 1 (mark 100%). That misses.", "Undoped oxides' soft modes at room temperature, in r²SCAN+rVV10, PBEsol and the LDA: 11 values are off by a mean 17%, 27% and 15%, or with signs −14%, −27% and −9% (mark 15%). That misses.", "Undoped oxides' lattice constants at room temperature, in r²SCAN+rVV10, PBEsol and the LDA: 12 values are off by a mean 0.2%, 0.3% and 1.2%, or with signs −0.2%, −0.3% and −1.2% (mark 0.5%). That passes.", "Undoped oxides' optical permittivity, which for the first method is PBEsol's on its structure, in r²SCAN+rVV10, PBEsol and the LDA: 7 values are off by a mean 15%, 16% and 15%, or with signs 15%, 16% and 15% (mark 10%). That misses.", "Undoped oxides' gaps, mostly optical ones, in HSE06, the dielectric-dependent hybrid, r²SCAN+rVV10, PBEsol and the LDA: 18 values are off by a mean 8%, 6%, 29%, 42% and 40%, or with signs −2.6%, 3.0%, −29%, −42% and −40% (mark 10%); 11 changes are off by 38%, 20%, 38%, 48% and 43% of their mean size (mark 50%); the sign is right in 10, 11, 10, 9 and 10 of 11 (mark 80%). That passes.", "Undoped rutile TiO₂ is much too soft here. Its permittivity in r²SCAN+rVV10 is about 270 along a and 440 along c, against a measured 90 and 167 at room temperature, and 115 and 251 at 4 K (Samara and Peercy). So it probably turns polar too readily with strain or dopants. In PBEsol even the stress-free crystal distorts, by its vibration at (½, ½, ¼), which the real one doesn't.", "A ferroelectric cell's permittivity is that of one frozen domain. So a dopant or strain that makes it more polar can lower it here, and yet raise it at room temperature, by bringing the Curie point nearer. No such permittivity has a check against measurements.", "A finer k-mesh moved a soft mode's force constant by up to 0.1 eV/Å² in rutile, anatase and SrTiO₃, which is about 3% of a permittivity of 100, and 30% of one of 1,000. Equivalent axes can differ by as much. Four cases were repeated whole on finer meshes, which moved their gaps by under 1%.", "In the first 63 repeats in Quantum ESPRESSO, with other potentials, PBEsol's 1/ε differed by a median 3%. Soft crystals differed more: KTaO₃'s permittivity was about 330 here and 2,500 there, and BaO's 109 and 75.", "A doped cell is one arrangement, and not an average over them. So the arrangement, and the cell's shape, can decide the sign of a change, and of a trend with the share.", "The learned potential slightly favours polar forms. Of the first 135 cells that were searched again from another seed, two ended lower, by 1 and 4 meV per formula unit. "], "doubts": ["Some of these results are doubtful; see the notes after them."], "static_permittivity_along_a_b_c": {"r²SCAN+rVV10": [136, 135, 172], "PBEsol": [132, 127, 200], "LDA": [115, 119, 221]}, "mean_static_permittivity": {"r²SCAN+rVV10": 148, "PBEsol": 153, "LDA": 152}, "principal_static_permittivities": {"r²SCAN+rVV10": [94.7, 143, 205], "PBEsol": [96.6, 155, 207], "LDA": [93.2, 132, 231]}, "optical_permittivity_along_a_b_c": {"PBEsol on the r²SCAN+rVV10 structure": [6.67, 6.65, 7.57], "PBEsol": [6.61, 6.59, 7.51], "LDA": [6.9, 6.85, 7.79]}, "along c (the most polarisable axis in PBEsol)": {"static_permittivity's_numerical_range": {"r²SCAN+rVV10": [156, 196], "PBEsol": [180, 229], "LDA": [200, 250]}, "permittivity_between_fields_of_±1_MV_per_cm": {"r²SCAN+rVV10": 276, "PBEsol": 334, "LDA": 253}, "polarisation_gained_in_each_field_uC_per_cm2": {"r²SCAN+rVV10": [34.72, 13.97], "PBEsol": [39.51, 19.53], "LDA": [29.41, 15.25]}, "energy_stored_in_each_field_J_per_cm3": {"r²SCAN+rVV10": [12.69, 6.78], "PBEsol": [12.76, 10.07], "LDA": [11.21, 6.97]}}, "soft_mode_along_a_b_c_per_cm": {"r²SCAN+rVV10": [51, 51, 51], "PBEsol": [71, 79, 58], "LDA": [82, 82, 57]}, "its_share_of_the_ions'_permittivity": {"r²SCAN+rVV10": [0.25, 0.12, 0.2], "PBEsol": [0.14, 0.12, 0.22], "LDA": [0.14, 0.1, 0.14]}, "the_cell's_lowest_and_highest_optical_vibration_per_cm": {"PBEsol": [46, 842]}, "gap_eV": {"r²SCAN+rVV10": 2.09, "PBEsol": 1.81, "LDA": 1.72, "HSE06": 3.08, "dielectric-dependent hybrid": 2.96}, "dielectric-dependent_hybrid's_share_of_exact_exchange": 0.144, "space_group": {"r²SCAN+rVV10": "P1, with a polar distortion", "PBEsol": "P1, with a polar distortion", "LDA": "P1, with a polar distortion"}, "a_b_c_A": {"r²SCAN+rVV10": [4.63, 4.658, 3.037], "PBEsol": [4.638, 4.663, 3.027], "LDA": [4.584, 4.615, 3.002]}, "angles_deg": {"r²SCAN+rVV10": [90.0, 90.0, 91.0], "PBEsol": [89.9, 90.0, 91.0], "LDA": [90.0, 90.0, 90.8]}, "volume_per_formula_unit_A3": {"r²SCAN+rVV10": 32.75, "PBEsol": 32.73, "LDA": 31.75}, "mean_polar_shift_of_Ti_along_a_b_c_A": {"r²SCAN+rVV10": [-0.032, -0.001, -0.051], "PBEsol": [-0.026, -0.009, -0.057], "LDA": [-0.022, 0.004, -0.041]}, "polarisation_of_the_ions'_shifts_by_formal_charges_uC_per_cm2": {"r²SCAN+rVV10": 10.3, "PBEsol": 10.1, "LDA": 8.1}, "what_explains_them_in_r²SCAN+rVV10": {"by_element": {"Ti": {"mean_bond_A": 1.947, "shortest_bond_A": 1.816, "coordination": 5.6, "largest_shift_A": 0.28, "mean_PBEsol_born_charge_along_a_b_c_e": [5.88, 5.92, 6.94]}, "Y": {"mean_bond_A": 2.217, "shortest_bond_A": 2.145, "coordination": 6.0, "largest_shift_A": 0.32, "mean_PBEsol_born_charge_along_a_b_c_e": [4.07, 4.12, 5.19]}, "Mo": {"mean_bond_A": 1.878, "shortest_bond_A": 1.799, "coordination": 5.3, "largest_shift_A": 0.16, "mean_PBEsol_born_charge_along_a_b_c_e": [7.27, 7.33, 7.84]}, "O": {"largest_shift_A": 0.41, "mean_PBEsol_born_charge_along_a_b_c_e": [-2.87, -2.89, -3.39]}}, "framework's_bonds": {"ideal": 96, "lost": 0, "new": 1}, "valence_edge": {"over_the_mean_potential_at_the_oxygen_cores_eV": 122.73, "elements'_shares": {"O": 0.98}}, "conduction_edge": {"over_the_mean_potential_at_the_oxygen_cores_eV": 124.82, "elements'_shares": {"Mo": 0.43, "Ti": 0.38, "O": 0.18}}}, "changes": {"from": "rutile TiO₂, stress-free", "1000 over the mean static permittivity": {"r²SCAN+rVV10": 3.7, "PBEsol": 4.4, "LDA": 2.5, "methods_agree_on_the_sign": "yes"}, "the permittivity between fields of ±1 MV/cm along the most polarisable axis": {"r²SCAN+rVV10": -28.0, "PBEsol": -81.0, "LDA": -19.0, "methods_agree_on_the_sign": "yes"}, "the gap, in eV": {"r²SCAN+rVV10": -0.12, "PBEsol": -0.06, "LDA": -0.12, "HSE06": -0.32, "dielectric-dependent hybrid": -0.04, "methods_agree_on_the_sign": "yes"}}, "r²SCAN+rVV10_structure": {"cell_A": [[4.59, 4.62, 6.075], [4.59, 4.616, -6.072], [-4.67, 4.697, -6.072]], "fractional_positions": {"Ti": "0.1172 0.3728 0.9979; 0.0037 0.0131 0.0070; 0.1247 0.8670 0.4937; 0.0049 0.4801 0.5167; 0.3668 0.6249 0.4897; 0.2452 0.2368 0.4971; 0.6176 0.3791 0.4980; 0.4917 0.9999 0.5032; 0.2370 0.7570 0.9962; 0.4831 0.5146 0.9982; 0.8945 0.6210 0.0203; 0.7364 0.2807 0.9706; 0.7553 0.7376 0.5364", "Y": "0.4038 0.1439 0.0098; 0.8577 0.1160 0.4895", "Mo": "0.6379 0.8577 0.0212", "O": "0.1078 0.0903 0.4886; 0.2098 0.2773 0.6778; 0.4661 0.0229 0.6945; 0.0221 0.4713 0.3008; 0.0977 0.6009 0.0028; 0.2755 0.2200 0.3041; 0.1499 0.1585 0.0078; 0.3196 0.3888 0.9882; 0.6327 0.0789 0.9881; 0.0446 0.9686 0.8241; 0.2808 0.7314 0.8043; 0.1542 0.6462 0.4984; 0.3540 0.8413 0.5017; 0.5178 0.4707 0.7921; 0.2283 0.7799 0.1963; 0.3978 0.4067 0.4943; 0.5967 0.6033 0.5008; 0.7862 0.2289 0.8042; 0.4755 0.5322 0.1929; 0.6249 0.1671 0.5071; 0.8333 0.3696 0.4888; 0.6809 0.2753 0.1554; 0.9801 0.0236 0.1963; 0.7333 0.7773 0.7087; 0.9691 0.5174 0.6982; 0.5584 0.9674 0.3389; 0.4242 0.8857 0.0058; 0.7780 0.7220 0.2927; 0.6546 0.6551 0.9961; 0.8506 0.8469 0.9989; 0.8962 0.4094 0.9993; 0.9220 0.8629 0.5066"}}, "notes_on_the_results": {"doubts": ["The rutile cell is partly rebuilt, since its framework has 1 bond that the ideal phase lacks.", "In r²SCAN+rVV10, PBEsol and the LDA a field of 1 MV/cm seems to switch the cell to another polarisation or form, which may even lie slightly lower, so the permittivity between the fields includes that jump, and may not be reversible.", "In r²SCAN+rVV10, PBEsol and the LDA the cell is polar, so its permittivity may be a frozen ferroelectric's, and far from that at room temperature."]}, "run_times": ["a search with the learned potential PET-MAD, 3 runs (48 atoms): 281 to 447 s each on 16 vCPUs (AMD EPYC, Intel Xeon).", "a search with the learned potential PET-MAD, 3 runs (48 atoms): 315 to 450 s each on 32 vCPUs (AMD EPYC, Intel Xeon).", "PBEsol relaxation in VASP, 20 runs (48 atoms): 118 to 1,345 s each on 32 vCPUs (AMD EPYC, Intel Xeon).", "PBEsol forces on displaced atoms in VASP, 35 runs (48 atoms): 1,197 to 3,736 s each on 32 vCPUs (AMD EPYC, Intel Xeon).", "r²SCAN+rVV10 relaxation in VASP, 6 runs (48 atoms): 454 to 1,579 s each on 32 vCPUs (AMD EPYC, Intel Xeon).", "PBEsol permittivity and Born charges by perturbation theory in VASP, 3 runs (48 atoms): 1,488 to 5,626 s each on 32 vCPUs (AMD EPYC).", "r²SCAN+rVV10 forces on displaced atoms in VASP, 19 runs (48 atoms): 917 to 2,540 s each on 32 vCPUs (AMD EPYC, Intel Xeon).", "LDA relaxation in VASP, 6 runs (48 atoms): 198 to 1,316 s each on 32 vCPUs (AMD EPYC, Intel Xeon).", "LDA forces on displaced atoms in VASP, 14 runs (48 atoms): 145 to 2,296 s each on 32 vCPUs (AMD EPYC, Intel Xeon).", "r²SCAN+rVV10 relaxation under constant forces in VASP, 11 runs (48 atoms): 1,686 to 3,723 s each on 32 vCPUs (AMD EPYC, Intel Xeon).", "r²SCAN+rVV10 levels on a fine mesh in VASP (48 atoms): 1,806 s on 32 vCPUs (AMD EPYC).", "PBEsol relaxation under constant forces in VASP, 5 runs (48 atoms): 1,058 to 1,345 s each on 32 vCPUs (AMD EPYC, Intel Xeon).", "PBEsol levels on a fine mesh in VASP, 4 runs (48 atoms): 1,007 to 1,737 s each on 32 vCPUs (AMD EPYC).", "LDA permittivity and Born charges by perturbation theory in VASP (48 atoms): 2,886 s on 32 vCPUs (AMD EPYC).", "LDA relaxation under constant forces in VASP, 5 runs (48 atoms): 376 to 1,311 s each on 32 vCPUs (AMD EPYC).", "LDA levels on a fine mesh in VASP (48 atoms): 896 s on 32 vCPUs (AMD EPYC).", "HSE06 single point in VASP, 3 runs (48 atoms): 1,298 to 2,046 s each on 32 vCPUs (AMD EPYC, Intel Xeon).", "dielectric-dependent hybrid single point in VASP (48 atoms): 1,370 s on 32 vCPUs (Intel Xeon)."]}